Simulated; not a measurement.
{"material": "Fd-3m LaRu₂(110) on Pm-3m VTc(110)", "family": "joints between two conductors", "design": {"substrate": "VTc", "film": "LaRu2", "fit": 1}, "method": "One abrupt interface between two stoichiometric slabs in vacuum, at 0 K, with the film strained to the substrate. Indices are on the axes of each space group's standard setting. Each crystal was relaxed beforehand in r²SCAN+rVV10 in VASP. The learned potential PET-MAD ranked its faces and endings, and with D3 chose the arrangement, and but for magnetic metals and some other magnets set the film's thinning and inner displacements and each slab's far face, which DFT holds as they are. r²SCAN+rVV10 in our DFT code (PAW, 480 eV, dipole correction) relaxed up to 6 Å on each side of the interface, and the same atoms of each slab alone, for up to three pairs of endings. The values are those of the pair with the highest work of separation less the cost of its two cuts, which is the potential's less what the bare slabs gain in DFT.", "check_against_measurements": {"summary": "The works were compared with published values for 30 pairs. The 6 pairs of solid elements, whose values rest on estimated surface energies, were 0.27 J/m² off (root mean square), but the 24 of a metal on a carbide, nitride or boride, mostly measured as liquid drops and then raised by 28% (the median by which the solid metals' calculated surface energies exceed their liquids' measured surface tensions), were 1.3 J/m² too high on average, and their differences hardly beat predicting none (1.15 against 1.26 J/m²). The work functions of 41 faces, nearly all of elements, were 0.31 eV off, and 0.11 eV too low on average. Works between other compounds, and the distance, are unchecked. About a fifth of the library was added after this comparison: most of its magnets, ordered alloys and semimetals, every crystal of over 24 atoms, and those with Pr, Nd or a noble gas.", "properties": {"work of separation": {"bar": "missed, with an error in a change of 1.18 J/m², against a bar of 0.45 and 1.44 for predicting no change", "least_change_taken_as_resolved": "1.45 J/m²"}, "contact potential": {"bar": "missed, with an error in a change of 0.41 eV, against a bar of 0.30 and 0.82 for predicting no change", "least_change_taken_as_resolved": "0.45 eV"}}}, "warnings": ["Nothing tests how far the two crystals would react in time, or whether this interface could be grown. Other faces, endings or oxygen contents can give very different values."], "substrate": {"formula": "VTc", "space_group": "Pm-3m", "lattice_lengths_A": [3.003, 3.003, 3.003], "face": "(110)", "cells_in_the_ending": 1, "outer_planes_before_relaxing": "VTc, VTc at 2.1 Å", "on_the_relaxed_bare_face": "each element's outermost atom lies at a depth of 0.0 Å for Tc and 0.0 Å for V", "bare_work_function_eV": 4.8}, "film": {"formula": "LaRu2", "space_group": "Fd-3m", "lattice_lengths_A": [7.657, 7.657, 7.657], "face": "(110)", "cells_in_the_ending": 1, "outer_planes_before_relaxing": "Ru₂, La₂Ru₂ at 1.4 Å, Ru₂ at 2.7 Å", "on_the_relaxed_bare_face": "each element's outermost atom lies at a depth of 0.0 Å for Ru and 0.3 Å for La", "note": "The lattice lengths are the unstrained crystal's, and the bare levels the strained film's.", "bare_work_function_eV": 3.69}, "fit": "1 cell of LaRu₂(110) on 3 of VTc(110), with [1-10] along [1-11], in 38.3 Å² and 66 atoms; the film is strained by −3.9% and −3.9% in the plane and +5.8% along its normal", "values": {"work_of_separation_J_per_m2": 4.89, "shortest_distance_across_A": 2.32, "contact_potential_eV": -1.12}, "standard_errors": {}, "definitions": {"work_of_separation_J_per_m2": "The energy to part the interface into two relaxed slabs, with the film still strained.", "shortest_distance_across_A": "The shortest distance between an atom of the substrate and one of the film.", "contact_potential_eV": "The film's work function less the substrate's, on the bare faces that join."}, "search": ["the learned potential PET-MAD, with D3's dispersion, relaxed 30 placings of 3 pairs of endings, and has a work of separation of 4.97 J/m² for this one", "VTc ends, before relaxing and in one cell of its face, in VTc, VTc at 2.1 Å", "LaRu₂ ends, before relaxing and in one cell of its face, in Ru₂, La₂Ru₂ at 1.4 Å, Ru₂ at 2.7 Å"], "other_endings": ["in the same DFT with LaRu₂ ending in Ru, La₂Ru₂ at 1.4 Å, Ru₂ at 2.7 Å (the cut goes through a plane of Ru₂, and leaves it partly filled, with Ru), which ranks 0.62 J/m² behind: contact potential −1.45 eV and work of separation 4.20 J/m², with a bare work function of 3.35 eV for LaRu₂ and Ru–V nearest across (its joined cell's furthest atom, of Ru, moved 0.62 Å)", "in the same DFT with LaRu₂ ending in La₂Ru₂, Ru₂ at 1.4 Å, La₂Ru₂ at 2.7 Å, which ranks 1.26 J/m² behind: contact potential −1.96 eV and work of separation 3.66 J/m², with a bare work function of 2.84 eV for LaRu₂ and Ru–V nearest across (its joined cell's furthest atom, of Ru, moved 0.30 Å)"], "bonding": "shortest distance across 2.32 Å (Ru–V, the film's atom first); contacts within 1.17 times their covalent radii and 0.7 Å of both atoms' shortest: Ru–V 15.7 per nm² at 2.32–2.59 Å, Ru–Tc 20.9 per nm² at 2.75–2.99 Å, La–Tc 10.5 per nm² at 3.32–3.43 Å", "structure": {"cell_A": [[3.003, 4.247, 0.0], [-6.006, 4.247, 0.0], [0.0, 0.0, 38.4]], "symbols": "V Tc V Tc V Tc V Tc V Tc V Tc V Tc V Tc V Tc V Tc V Tc V Tc V Tc V Tc V Tc V Tc V Tc V Tc La La Ru Ru Ru Ru La La Ru Ru Ru Ru La La Ru Ru Ru Ru La La Ru Ru Ru Ru La La Ru Ru Ru Ru", "substrate_atoms": 36, "positions_from_the_learned_potential_A": [[-3.0, 6.37, 6.8], [-1.49, 4.24, 6.83], [-3.0, 4.24, 8.83], [-1.5, 6.37, 8.85], [-3.0, 6.37, 10.95], [-1.5, 4.25, 10.95], [-3.0, 4.25, 13.04], [-1.5, 6.37, 13.04], [-3.0, 6.37, 15.16], [-1.5, 4.23, 15.12], [-3.0, 4.25, 17.18], [-1.49, 6.37, 17.17], [0.01, 2.12, 6.8], [-4.5, 4.24, 6.83], [-3.0, 8.49, 8.83], [-4.5, 6.37, 8.85], [-0.0, 2.12, 10.95], [-4.5, 4.25, 10.95], [-0.0, 0.01, 13.05], [1.5, 2.13, 13.04], [-0.0, 2.12, 15.2], [-4.51, 4.27, 15.12], [2.96, 4.21, 17.23], [1.46, 2.15, 17.27], [-3.0, 2.12, 6.8], [1.51, 4.24, 6.83], [0.0, 4.24, 8.83], [-1.5, 2.12, 8.85], [-0.0, 6.37, 10.95], [1.5, 4.25, 10.95], [-0.0, 4.24, 13.05], [-1.5, 2.12, 13.04], [-0.01, 6.37, 15.16], [1.5, 4.25, 15.13], [0.05, 4.29, 17.23], [-1.45, 2.09, 17.27], [-2.76, 2.54, 31.58], [-3.22, 6.05, 31.6], [1.52, 4.29, 31.3], [0.03, 2.16, 31.31], [-0.72, 4.28, 30.05], [-5.24, 4.29, 30.04], [1.55, 2.67, 28.56], [-1.52, 1.66, 28.56], [-2.98, 4.29, 28.72], [-1.48, 6.4, 28.73], [-5.21, 4.27, 27.22], [-0.75, 4.29, 27.21], [-2.97, 2.68, 25.79], [-2.99, 5.88, 25.79], [1.53, 4.29, 25.78], [0.02, 2.16, 25.79], [-0.73, 4.29, 24.36], [-5.23, 4.27, 24.35], [1.49, 2.73, 22.91], [-1.46, 1.64, 22.95], [-3.0, 4.3, 22.81], [-1.51, 6.39, 23.05], [-5.25, 4.44, 21.57], [-0.72, 4.11, 21.56], [-2.94, 2.28, 20.19], [-3.04, 6.22, 20.15], [1.51, 4.25, 19.4], [0.01, 2.13, 19.83], [-1.4, 4.22, 19.05], [-4.59, 4.27, 19.05]], "relaxed_positions_A": [[-3.0, 6.37, 6.8], [-1.49, 4.24, 6.83], [-3.0, 4.24, 8.83], [-1.5, 6.37, 8.85], [-3.0, 6.37, 10.95], [-1.5, 4.25, 10.95], [-3.0, 4.25, 13.07], [-1.5, 6.37, 13.06], [-3.0, 6.37, 15.19], [-1.5, 4.23, 15.16], [-3.0, 4.25, 17.25], [-1.5, 6.37, 17.23], [0.01, 2.12, 6.8], [-4.5, 4.24, 6.83], [-3.0, 8.49, 8.83], [-4.5, 6.37, 8.85], [-0.0, 2.12, 10.95], [-4.5, 4.25, 10.95], [0.0, 0.01, 13.08], [1.5, 2.12, 13.05], [0.0, 2.12, 15.25], [-4.5, 4.26, 15.16], [2.96, 4.19, 17.28], [1.47, 2.15, 17.31], [-3.0, 2.12, 6.8], [1.51, 4.24, 6.83], [0.0, 4.24, 8.83], [-1.5, 2.12, 8.85], [-0.0, 6.37, 10.95], [1.5, 4.25, 10.95], [0.0, 4.24, 13.08], [-1.5, 2.12, 13.05], [-0.0, 6.37, 15.19], [1.5, 4.25, 15.15], [0.05, 4.3, 17.29], [-1.46, 2.1, 17.31], [-2.76, 2.52, 31.72], [-3.22, 6.02, 31.73], [1.52, 4.27, 31.44], [0.03, 2.13, 31.44], [-0.72, 4.25, 30.19], [-5.24, 4.26, 30.17], [1.55, 2.65, 28.7], [-1.51, 1.63, 28.69], [-2.98, 4.27, 28.86], [-1.48, 6.38, 28.87], [-5.21, 4.25, 27.36], [-0.74, 4.27, 27.35], [-2.97, 2.66, 25.92], [-2.99, 5.86, 25.93], [1.53, 4.26, 25.91], [0.02, 2.14, 25.92], [-0.73, 4.27, 24.49], [-5.23, 4.25, 24.49], [1.52, 2.69, 23.06], [-1.5, 1.59, 23.07], [-2.99, 4.28, 22.99], [-1.5, 6.37, 23.1], [-5.25, 4.46, 21.65], [-0.74, 4.05, 21.64], [-2.96, 2.33, 20.29], [-3.04, 6.18, 20.27], [1.5, 4.25, 19.43], [0.0, 2.13, 19.9], [-1.37, 4.19, 19.11], [-4.63, 4.31, 19.11]], "largest_force_eV_per_A": 0.039}, "run_times": ["structure search with the learned potential PET-MAD and D3 (66 atoms): 251 s on 16 vCPUs (AMD EPYC).", "r²SCAN+rVV10 relaxation of a slab in our DFT code, 7 runs (30 to 66 atoms): 42 to 256 s each on 16 vCPUs (AMD EPYC).", "r²SCAN+rVV10 single point of a slab in our DFT code, 7 runs (30 to 66 atoms): 32 to 191 s each on 16 vCPUs (AMD EPYC, Intel Xeon)."]}